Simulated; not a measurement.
{"title": "Diffusion of Pd through PtAl₂, by Al vacancies", "series": ["Guests in PtAl₂, on the Al site", "Pd in intermetallic compounds, on a host atom's site"], "method": "Plane-wave PAW DFT in our DFT code, in a neutral periodic cell of the ideal crystal, of fixed size, at 0 K, with no zero-point energy or spin–orbit coupling. The learned potential PET-OMat-S 1.0 proposed starting structures, and gives none of the values. r²SCAN relaxed them with quicker settings: a 2×2×2 k-mesh, a smearing of 0.2 eV, coarser grids, larger cores for a host's late metals, and plane waves that fade out around 390 eV. r²SCAN's energies are single points at those structures, on a 6×6×6 mesh (interpolated from a coarser one) with that cutoff at 570 eV and a search for lower electronic and magnetic states, and are extrapolated from a smearing of 0.1 eV to none. PBEsol, RPBE and optB86b-vdW gave single points on the coarse mesh, with spin only where r²SCAN has moments and with those structures stretched to each one's own lattice, and take r²SCAN's correction for the mesh.", "search": "The potential found 21 forms and tried 83 paths between them. r²SCAN then made 19 relaxations, screened the saddles that could matter by single points, and made 11 climbing-image elastic bands, from bent starts. No saddle's vibrations were calculated. The search allows one vacancy, within 5.4 Å of the guest, and at most one host atom on a wrong site, so it leaves out clusters of vacancies. This is diffusion through the perfect lattice, while in a real film grain boundaries are often much faster.", "definitions": "The migration barrier is the highest saddle of the lowest path found on which the guest can travel without end, over the defect's lowest form. The pair has to travel as a whole, so the vacancy must also get round the guest, or leave it and come back. A binding energy is positive where the two attract. The activation energies are the highest saddle over the lone guest on its site, with and without the cost of making the vacancy, and hold at low temperature while few guests are paired. But where a vacancy costs less than the binding energy, most guests on these sites are paired in equilibrium, so the one with equilibrium vacancies counts from the pair, and equals the migration barrier. Clusters aren't allowed for. A guest that prefers another sort of site has to pay that difference too. A removed host atom goes to a reservoir at either of two limits. Each is where the host meets that pure element (face-centred cubic Pt; face-centred cubic Al) or, if that comes first, where the other element's vacancies cost nothing. Each method has its own limits, which are named as in r²SCAN. These are outer bounds, which ignore antisites, the host's other compounds and any that the guest would form. A relaxation volume is by how much the defect would swell a free crystal, and directions are on the conventional cell's three axes.", "known_errors": "Against measurements, the main method's activation energies with equilibrium vacancies, taken at a pure element's chemical potential or midway between the two and not at these records' narrower limits, were 51% off on average (2.25 eV, and at worst 101% too high, for Mo in MoSi₂) for 10 cases in TiC, ZrC, NbC, NiAl, MoSi₂, TiSi₂, CoSi₂ and TiN, and 9 were too high. That misses our mark for the values. The other functionals erred alike. The cell's size and the search's limits explain a part. The rest, which wasn't tested, is probably that real samples are off stoichiometry, and diffuse by clusters of defects or along boundaries. So diffusion in a real film may be many decades faster. The barrier wasn't checked apart from the other terms. In tests, a final mesh 1.6 times as dense moved 9 barriers by 0.01 eV on average (0.4% of their size, and 0.03 eV at most), and 21 vacancies' formation energies by 0.03 eV on average (1.4% of their size, and 0.13 eV at most). Cells of twice the size moved 14 barriers by 0.09 eV on average (3.0% of their size, and 0.39 eV at most), and 12 vacancies' formation energies by 0.07 eV on average (2.3% of their size, and 0.29 eV at most). VASP in our DFT code's place moved 7 barriers by 0.01 eV on average (0.3% of their size, and 0.02 eV at most), and 4 vacancies' formation energies by 0.01 eV on average (0.3% of their size, and 0.02 eV at most). The search can miss a lower path or form. Of 53 routes that a test searched again, twice as hard and with other potentials, 4 ended with a saddle or a resting form over 0.1 eV lower, and 2 with one that much higher, by up to 23% of the barrier. Binding energies are less sure in proportion. The denser mesh moved 7 of them by 0.03 eV on average (9% of their size, and 0.06 eV at most), and the larger cells moved 10 by 0.04 eV (10%, and 0.14 eV at most).", "host": {"name": "PtAl₂", "structure": "fluorite", "space_group": "Fm-3m (225)", "r²SCAN lattice constants, Å": [5.906, 5.906, 5.906], "r²SCAN bulk modulus, GPa": 141, "supercell": "96 sites, at least 11.81 Å from their images", "formation energy, eV per atom": {"r²SCAN": -0.97, "PBEsol": -0.87, "RPBE": -0.88, "optB86b-vdW": -0.88}, "r²SCAN mean Bader charges, e": {"Pt": -4.03, "Al": 2.02}, "r²SCAN chemical potentials, in eV from the pure elements'": {"Pt-rich": {"Pt": 0.0, "Al": -1.45}, "Al-rich": {"Pt": -2.9, "Al": 0.0}}}, "values": {"migration barrier, eV": {"r²SCAN": 1.5, "PBEsol": 1.5, "RPBE": 1.3, "optB86b-vdW": 1.35}, "vacancy's formation energy, eV": {"against pure Al": {"r²SCAN": 2.47, "PBEsol": 2.51, "RPBE": 2.12, "optB86b-vdW": 2.34}, "Pt-rich": {"r²SCAN": 1.02, "PBEsol": 1.21, "RPBE": 0.8, "optB86b-vdW": 1.01}, "Al-rich": {"r²SCAN": 2.47, "PBEsol": 2.51, "RPBE": 2.12, "optB86b-vdW": 2.34}}, "activation energy with equilibrium vacancies, eV": {"Pt-rich": {"PBEsol": 2.13, "RPBE": 1.56, "optB86b-vdW": 1.86}, "Al-rich": {"PBEsol": 3.43, "RPBE": 2.88, "optB86b-vdW": 3.19}}, "r²SCAN binding energy of a pair 5.11 Å apart, partly with the quicker settings, eV": 0.04, "the path's highest hop that moves the guest": {"in which": "the guest moves 2.52 Å", "its top over the lowest pair, eV": {"r²SCAN": 1.5, "PBEsol": 1.5, "RPBE": 1.3, "optB86b-vdW": 1.35}}, "directions": "That barrier is for travel in all three dimensions."}, "rates": {"about": "Each is log₁₀ of a rate in s⁻¹, as ν exp(−E/kT) with that functional's energy. ν is 3.1 THz, the frequency in a sine-shaped well of the limiting hop's r²SCAN height, length and mass. That leaves out the entropy and the number of equivalent hops, which can add two or more decades, and an error of 0.1 eV is 0.75 decades at 400 °C.", "one pair's passages over the highest saddle": {"100 °C": {"r²SCAN": -7.8, "PBEsol": -7.8, "RPBE": -5.1, "optB86b-vdW": -5.8}, "400 °C": {"r²SCAN": 1.3, "PBEsol": 1.2, "RPBE": 2.7, "optB86b-vdW": 2.4}, "800 °C": {"r²SCAN": 5.4, "PBEsol": 5.4, "RPBE": 6.4, "optB86b-vdW": 6.1}}}, "the lowest form, in r²SCAN": {"form": "The guest lies off the sites, 2.53 Å from the nearest. Empty sites: Al (2.5 Å from the guest), Al (2.5 Å from the guest).", "guest's nearest atoms' distances, Å": {"Al": [2.59, 2.59, 2.62, 2.62, 2.63, 2.64], "Pt": [2.87, 2.92, 2.92, 2.92, 2.92, 2.98]}, "guest's Bader charge, e": -0.96, "guest's Bader volume, Å³": 19.3, "guest's moment, μB": 0.0, "relaxation volume, Å³": -8.7, "atoms around the guest (x y z from it, Å)": "Al -1.50 1.50 1.49; Al 1.50 -1.51 1.49; Al 1.49 -1.50 -1.55; Al -1.50 1.49 -1.55; Al 1.52 1.51 -1.53; Al -1.52 -1.52 -1.53; Pt 0.00 0.00 2.87; Pt 0.01 2.92 -0.02; Pt 2.92 0.01 -0.02; Pt -2.92 -0.02 -0.02; Pt -0.02 -2.92 -0.02; Pt 0.00 0.00 -2.98"}, "the highest saddle, in r²SCAN": {"on a hop in which": "the guest moves 2.52 Å", "guest's nearest atoms' distances, Å": {"Pt": [2.59, 2.59, 2.71], "Al": [2.59, 2.6, 3.18, 3.19]}, "guest's Bader charge, e": -0.46, "guest's Bader volume, Å³": 21.9, "guest's moment, μB": 0.0, "relaxation volume, Å³": -2.0, "atoms around the guest (x y z from it, Å)": "Pt -1.06 -0.68 2.26; Pt 2.26 -0.68 -1.06; Al -2.39 0.84 0.56; Al 0.56 0.84 -2.40; Pt -0.95 2.36 -0.95; Al -2.35 -2.08 0.54; Al 0.55 -2.08 -2.35; Al -2.40 0.83 -2.40"}, "path": {"about": "Energies here are r²SCAN's with the quicker settings, over form A, which is the lowest with the final ones. These hops can be repeated without end, and each round advances the guest by 2.95 Å along [1 0 0] on average.", "forms": {"A": {"energy, eV": 0.0, "form": "The guest lies off the sites, 2.53 Å from the nearest. Empty sites: Al (2.5 Å from the guest), Al (2.5 Å from the guest)."}, "B": {"energy, eV": 0.21, "form": "The guest lies off the sites, 2.53 Å from the nearest. Empty sites: Al (2.5 Å from the guest), Al (2.5 Å from the guest)."}, "C": {"energy, eV": 0.64, "form": "The guest is on a site of Al, 0.02 Å from its centre. Empty site: Al (2.9 Å from the guest)."}}, "hops": [{"from": "A", "to": "B", "in which": "an atom of Al moves 2.99 Å", "top, eV": 1.07}, {"from": "B", "to": "C", "in which": "the guest moves 2.52 Å", "top, eV": 1.52}, {"from": "C", "to": "B", "in which": "the guest moves 2.52 Å", "top, eV": 1.52}, {"from": "B", "to": "A", "in which": "an atom of Al moves 2.99 Å", "top, eV": 1.07}]}, "run_times": ["r²SCAN relaxation of the perfect supercell, in our DFT code (96 atoms): 54 s on 16 vCPUs (Intel Xeon).", "r²SCAN single points at the full cutoff, on the fine mesh with a search for lower electronic states, and on the coarse mesh, in our DFT code, 8 runs (95 to 96 atoms): 27 to 39 s each on one H100.", "single points in PBEsol, RPBE, optB86b-vdW, in our DFT code, 4 runs (95 to 96 atoms): 10 to 25 s each on one H100.", "relaxations of a reference crystal or molecule in each functional, in our DFT code, 8 runs (1 to 3 atoms): 6 to 15 s each on 8 vCPUs (AMD EPYC, Intel Xeon 6975P-C).", "a search for forms and paths with the learned potential PET-OMat-S 1.0, which only proposes structures (95 atoms): 653 s on 8 vCPUs (Intel Xeon).", "a stretch of the search for the lowest path, which is many r²SCAN relaxations and elastic bands, in our DFT code (95 atoms): 145 s on one H100.", "a search for single sites' forms with the learned potential PET-OMat-S 1.0, which only proposes structures, 2 runs (95 to 96 atoms): 69 to 190 s each on 4 vCPUs (AMD EPYC, Intel Xeon).", "r²SCAN relaxations of one site, in our DFT code, 2 runs (95 to 96 atoms): 23 to 77 s each on 8 vCPUs (AMD EPYC, AMD EPYC 9755)."]}